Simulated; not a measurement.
{"formula": "Ge3N4", "space_group": "P6_3/m", "property": "point defect", "of": {"defect": "Sb on Ge's site"}, "method": {"name": "HSE06 supercell at one k-point, with the atoms held where r²SCAN left them after a search in PBEsol, and corrected for its size", "program": "VASP 6.6.1, with our DFT code for the band gap and the permittivities, and pydefect 0.10.1 for the correction", "known_error": "Twenty donors' levels were 0.13 eV from measured ones on average, but the eight deeper than 0.1 eV were 0.3 off and the worst 1.2."}, "notes": ["Charges from +1 to −1 were calculated, in a supercell of 84 atoms whose images lie 10.1 Å apart. There, at one mean-value k-point, away from Γ, VASP relaxed nine defect structures with PBEsol, and then, with r²SCAN, the best at each charge that the defect held. A relaxation stops, often at its first step in the second functional, once it is predicted to gain under 4 meV more in the first or 8 meV in the second, and that gain is counted. One that runs out of steps may have up to 50 meV left. The size correction (after Kumagai and Oba) uses a static permittivity of 9.2 to 9.4 by axis.", "Only the nearest neighbours are listed, so longer bonds may be left out.", "The remaining notes are on the crystal's structure and ground state.", "The gap in r²SCAN is typically 20 to 30% too narrow, by our tests."], "caution": "Some of these results are doubtful; see the notes after them.", "structure": {"cell": {"a": 8.044, "c": 3.08}, "sites": [["Ge", "6h", 0.1714, 0.4063, 0.25], ["N", "2c", "1/3", "2/3", 0.25], ["N", "6h", 0.3306, 0.3028, 0.25]], "relaxed_in": "r²SCAN", "starting_structure": "a calculated one from the Materials Project"}, "values": {"host_band_gap_eV": 3.7, "stable_charges": null, "transition_levels": [{"charges": "+1/-1", "above_valence_band_eV": null, "below_conduction_band_eV": null}]}, "ground_state": {"method": "r²SCAN", "program": "our DFT code", "energy_above_hull_meV_per_atom": 0, "magnetic_order": "none"}, "notes_on_the_results": {"notes": ["VASP then ran HSE06 on four of the defect's structures and on the perfect cell, with the atoms held. Those are the states that were stable in r²SCAN or might become so, and the hybrid hasn't tested any other charge. The valence-band top is the perfect cell's highest level, moved by r²SCAN's step from its k-point to the true top, and the gap of 3.7 eV is HSE06's by our DFT code.", "As the Fermi level rises through the gap, the defect's charge seems to go from +1 to −1. (+1/−1) isn't settled: at a charge of 0, the study in r²SCAN, with self-interaction taken out, traps its electron, and the hybrid binds it less than that study does, and by under 0.6 eV if at all, on a structure from that study. Whatever that state's energy, the charges +1 and −1 cross 3.14 eV above the valence-band top and 0.56 eV below the conduction-band bottom, so the donor level is at least that deep. The charge of −1 may not be stable at all, since the state at a charge of 0 may lie lower.", "Counting from the valence-band top, the study from r²SCAN's energies, in the same gap, has (+1/0) at 2.84 eV; (0/−1) unsettled at 3.11 eV. That study's energy at a charge of 0 isn't plain r²SCAN's, whose self-interaction tends to spread a carrier. The trapped electron's energy is taken from its orbital, as calculated in the same structure without that carrier. Not all of that study's levels are settled.", "At a charge of +1, it has 4 N at 1.94 to 1.97 Å, where Ge had 4 N at 1.84 Å. At a charge of −1, it has 4 N at 2.09 to 2.18 Å, where Ge had 4 N at 1.84 Å, and lies 0.6 Å off the site.", "With self-interaction taken out, the study in r²SCAN traps an electron 0.86 eV from the conduction-band bottom, at a charge of 0. Methods can differ by half an eV or more on such a carrier, even on one structure.", "These further numbers aren't settled. A state at a charge of 0 isn't counted, since a carrier is bound less than in r²SCAN with its self-interaction taken out. If it is counted, then by HSE06's own states, at +1, 0 and −1, the metastable (+1/0) lies 0.45 eV below the conduction-band bottom.", "HSE06 often makes so wide a gap too narrow, by a few tenths of an eV or, in the widest, by over 2 eV, so levels may lie further from one edge or both than is given, and one just inside the true gap may be missed."]}, "run_times": {"this_property": ["Our DFT code, r²SCAN single point (14 atoms, 72 k-points): 7 s on 4 vCPUs (AMD EPYC).", "Our DFT code, HSE06 single point (14 atoms, 72 k-points): 19 s on 16 vCPUs (AMD EPYC).", "Our DFT code, r²SCAN single point with band energies (14 atoms, 160 k-points, bands at 4 k-points): 11 s on 4 vCPUs (AMD EPYC).", "Our DFT code, r²SCAN DFPT Γ-point phonons, permittivity and Born charges with their ground state (14 atoms, 144 k-points, further k-points of its own for the field's response): 40 s on 16 vCPUs (AMD EPYC).", "pydefect, finite-size charge corrections, 14 runs: 1 to 3 s each on 4 vCPUs (AMD EPYC), summing to 32 s.", "Its runs, timed or not, include those on the perfect crystal, and the semilocal search for the defect's structures."]}}